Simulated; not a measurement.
{"formula": "WNi4Pt", "space_group": "F-43m", "property": "electric field gradients and quadrupole couplings", "method": {"name": "r²SCAN", "program": "our DFT code", "known_error": "In our tests on 74 crystals, none a known magnet or with a U, 83 quadrupole couplings lay typically 10% from the measured ones, but small ones can be far off, and in four salts with nearly degenerate d orbitals Fe's Mössbauer splittings were mostly 1.6 to 3 times too large."}, "notes": ["The gradients are for atoms at rest. Vzz is the tensor's principal value of largest size. A coupling is the size of eQVzz/h, for the isotope's tabulated quadrupole moment Q (Stone, IAEA, INDC(NDS)-0833, 2021).", "Spin–orbit coupling is left out, which can move the gradients at and beside W and Pt. In our tests it moved some heavy elements' by next to nothing, and Bi's in Bi₂Se₃ by over half.", "The gradient at Ni is less sure than the known error says. In our repeats of gradients over 0.3 × 10²¹ V/m² that passed our other checks, our DFT code's and VASP's sizes differed by over a quarter at 17 of 48 sites of Ni and 12 of 44 of Ir, against 4% of all others.", "The gradients are those of the magnetic state, whose order, uneven filling of the orbitals or slight distortion can give a site a gradient or an asymmetry that the structure's symmetry forbids. Where it makes a site's atoms differ, the largest is given. An NQR line leaves out the hyperfine field of that order, which would split it."], "caution": "The crystal's structure or ground state is in some doubt; see the notes after the results.", "structure": {"cell": {"a": 6.569}, "sites": [["W", "4a", 0, 0, 0], ["Ni", "16e", 0.6251, 0.6251, 0.6251], ["Pt", "4c", 0.25, 0.25, 0.25]], "relaxed_in": "r²SCAN", "starting_structure": "a calculated one from the Alexandria database"}, "values": {"sites": {"W": {"Vzz_1e21_V_per_m2": 0.0}, "Ni": {"Vzz_1e21_V_per_m2": -2.84, "asymmetry": 0.0, "Vzz_axis": "along ⟨111⟩", "isotope": "61Ni", "quadrupole_coupling_size_MHz": 11.1, "highest_NQR_line_MHz": 5.56}, "Pt": {"Vzz_1e21_V_per_m2": 0.0}}}, "ground_state": {"method": "r²SCAN", "program": "our DFT code", "energy_above_hull_meV_per_atom": 22, "magnetic_order": "ferromagnetic"}, "notes_on_the_results": {"notes": ["Among the atoms of Ni, Vzz lies along 4 different directions.", "By Löwdin's projections, Ni's d orbitals hold 8.82 electrons, and dxy + dx²−y² − (dxz + dyz)/2 − dz² is 0.00, with z along the axis of Vzz. These counts move charge from anions to cations, so they compare only between sites with like neighbours, and to about 0.03 electron. A positive imbalance makes Vzz more positive, but uneven p orbitals, which aren't counted, often outweigh it.", "The remaining notes are on the crystal's structure and ground state.", "DFT often gives a metal weak moments that the real one lacks, so this one's may not be real."]}, "run_times": {"this_property": ["Our DFT code, r²SCAN single point with electric field gradients (6 atoms, 18×18×18 k-mesh, spin-polarised): 47 s on 16 vCPUs (AMD EPYC).", "Our DFT code, r²SCAN single point with electric field gradients (6 atoms, 14×14×14 k-mesh, spin-polarised): 86 s on 4 vCPUs (AMD EPYC).", "Our DFT code, r²SCAN single point (6 atoms, 12×12×12 k-mesh, spin-polarised): 80 s on 4 vCPUs (AMD EPYC).", "Together these used 24 vCPU-minutes."]}}